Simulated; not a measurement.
{"formula": "Zn3GaAlSe6", "space_group": "R3", "property": "Pockels effect", "method": {"name": "r²SCAN perturbation theory for χ⁽²⁾, the Raman tensors, the Born charges and the vibrations at Γ, in a clamped cell at 0 K and at low optical frequency", "program": "The DFT code, with our own scripts for combining those by Veithen, Gonze and Ghosez's formula", "known_error": "In our tests on ten bulk crystals with gaps over 1.5 eV in r²SCAN, a main entry was typically 16% from the measured one and 0.6 to 1.3 times it, but three or four times off against films of AlN and GaN, and other entries were rougher."}, "notes": ["r is in Voigt's notation, with x along a and z along c. Symmetry gives the entries that aren't listed, and all change sign in the inverted crystal.", "Each largest value is over all polarisations of the light and directions of the field. The field's sense, which isn't given, is the one that makes r positive, and its parts' signs follow that.", "A field E changes the refractive index n by −n³rE/2.", "The remaining notes are on the crystal's structure and ground state.", "The gap in r²SCAN is typically 20 to 30% too narrow, by our tests."], "structure": {"cell": {"a": 6.867, "c": 19.354}, "sites": [["Zn", "9b", 0.0057, 0.3154, 0], ["Ga", "3a", 0, 0, 0.1647], ["Al", "3a", 0, 0, 0.5006], ["Se", "3a", 0, 0, 0.2907], ["Se", "3a", 0, 0, 0.6261], ["Se", "3a", 0, 0, 0.9478], ["Se", "9b", 0.0005, 0.3363, 0.127]], "relaxed_in": "r²SCAN", "starting_structure": "a calculated one, made by putting other elements into a structure from the Materials Project or the Crystallography Open Database and relaxing it with the learned potential PET-OMat"}, "values": {"largest_r_pm_per_V": 3.51, "largest_n3r_pm_per_V": 54.6, "largest_n3r_over_the_permittivity_along_the_field_pm_per_V": 5.64, "of_the_largest_r": {"light_polarised": "along c", "field": "along c", "electrons_part_pm_per_V": 3.18, "ions_part_pm_per_V": 0.32, "clamped_permittivity_along_the_field": 9.69, "vibrations_that_give_most": [{"frequency_cm-1": 76, "part_pm_per_V": 0.45, "kinetic_energy": "63% on Se, 19% on Zn and 18% on Ga"}, {"frequency_cm-1": 180, "part_pm_per_V": -0.45, "kinetic_energy": "63% on Zn and 33% on Se"}, {"frequency_cm-1": 125, "part_pm_per_V": 0.45, "kinetic_energy": "77% on Se and 20% on Zn"}]}, "r_pm_per_V": {"r33": -3.51, "r51": 1.2, "r13": 1.1, "r22": -0.33, "r41": 0.12, "r11": 0.05}, "electrons_parts_pm_per_V": {"r33": -3.18, "r51": 0.88, "r13": 0.9, "r22": -0.28, "r41": 0.0, "r11": -0.18}, "ions_parts_pm_per_V": {"r33": -0.32, "r51": 0.32, "r13": 0.19, "r22": -0.04, "r41": 0.12, "r11": 0.23}, "refractive_indices_for_light_polarised": {"across c": 2.463, "along c": 2.497}}, "ground_state": {"method": "r²SCAN", "program": "dft", "energy_above_hull_meV_per_atom": 22, "magnetic_order": "none"}, "notes_on_the_results": {"notes": ["The electrons' response keeps r²SCAN's own gap, which is about 2.1 eV on its k-mesh, though a mesh can miss the band edges. The cell is clamped, as above its acoustic resonances, so the part that a piezoelectric strain adds is left out.", "The product n³r is largest for about the same light and field as r.", "The ratio of n³r to the clamped permittivity along the field is largest for about the same light and field as r."]}, "run_times": {"this_property": ["r²SCAN DFPT Raman tensors and χ⁽²⁾ with their ground state (11 atoms, 4×4×4 k-mesh, 6×6×6 k-mesh for the density and further k-points of its own for the field's response): 3.6 min on 16 vCPUs (Intel Xeon).", "r²SCAN DFPT Γ-point phonons, permittivity and Born charges with their ground state (11 atoms, 4×4×4 k-mesh, further k-points of its own for the field's response): 84 s on 16 vCPUs (AMD EPYC).", "Together these used 80 vCPU-minutes."]}}